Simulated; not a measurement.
{"material": "YTe on H-terminated diamond(110)", "family": "contacts to diamond", "design": {"semiconductor": "diamond", "face": "(110)", "contact": "YTe", "termination": "H"}, "name": "YTe on H-terminated diamond(110)", "semiconductor": "diamond", "semiconductor_face": "(110)", "contact": "YTe", "contact_structure": "relaxed from COD 9008769", "contact_space_group": "Fm-3m", "spin": "none, so any magnetic order is left out", "terminating_element": "H", "segregated_element": null, "method": "Periodic cells of alternating semiconductor and contact, each with two interfaces and its own orientation of the contact, which takes the strain. The learned potential PET-MAD chose each cell's endings and arrangement. Our DFT code then relaxed all but the semiconductor's middle in r²SCAN (PAW, 480 eV). A barrier joins r²SCAN's Fermi level to the bulk's HSE06 band edges through the electrostatic potential in that middle, with spin–orbit coupling in the valence edge. It and the interface energy are means of the cell's two interfaces. The interface energy is against the bulk semiconductor and the strained contact, whose strain energy is the learned potential's, at the chemical potentials given, which are in the middle of any range that is left free, and against the pure element for any added atoms. That with no reservoir has each cell at the potentials that favour it least, of those that the two crystals allow. A relaxation has settled once its forces are under 0.12 eV/Å and the next step promises under 0.03 eV, or once they are under 0.35 eV/Å and two steps have gained under 0.03 eV.", "check_against_measurements": {"summary": "This method failed its comparison with measurements on such contacts. Against published hole barriers of 38 contacts on bare or terminated diamond, it was 0.62 eV off (root mean square), and 0.31 eV too high on average. The difference between two contacts or terminations was 0.66 eV off, which ties with the 0.67 eV of predicting none. Compounds and interface energies are unchecked. That comparison came before terminated faces were made to keep their order, and a rerun of most of those cases was no better. The calculated gap is 5.30 eV, against a measured 5.47 (as quoted by Baumann and Nemanich, Journal of Applied Physics 83, 2072, 1998). So these values are this method's, and aren't known to be a real contact's.", "properties": {}}, "notes": ["with one cell, the barrier is that of the arrangement found, and another search could give a different one", "the interface energy includes the added atoms' binding, against their own gas or crystal, so it can be negative", "every interface is clean and at 0 K; the search lets the outer 3 to 4 Å of each crystal mix, which for a reactive metal can take up most or all of the contact, as that may be only 11 Å thick", "the search is short and can miss the lowest arrangement, and the barriers have no image lowering or band bending", "the k-mesh is shifted to leave out the zone's centre, so states at a band's very edge aren't sampled; a negative barrier means that the Fermi level lies in the band, and its size is rough", "VASP supplied the band edges' small steps from the k-mesh to the true extrema, and the spin–orbit shift", "each face has one terminating atom for each of its outer atoms, and the search favoured arrangements that keep that layer on it under the contact"], "caution": "Some of these results are doubtful; see the notes after them.", "electron_barrier_eV": 4.9, "hole_barrier_eV": 0.4, "hse06_band_gap_eV": 5.3, "interface_energy_J_per_m2": -0.81, "interface_energy_with_no_reservoir_J_per_m2": 0.11, "values_are": "means over the cells", "cells_without_a_result": 0, "barrier_standard_error_eV": 0.14, "barrier_standard_error_is": "from the 0.14 eV by which such a contact's cells usually scatter", "chemical_potentials_against_the_elements_eV": {"C": 0.0, "Y": -1.54, "Te": -1.54}, "cells": [{"contact_face": "(110)", "contact_strains_percent": [0.0, 0.0], "area_angstrom2": 26.9, "formula": "C90H12Te7Y5", "electron_barrier_eV": 4.9, "hole_barrier_eV": 0.4, "interface_energy_J_per_m2": -0.81, "rough_electron_barriers_at_the_semiconductors_upper_and_lower_faces_from_the_field_in_its_middle_eV": [4.98, 4.81], "k_mesh": [6, 4, 1], "largest_force_eV_per_angstrom": 0.179, "relaxation_settled": true, "thickest_mixed_layer_angstrom": 0.0, "contact_atoms": 12, "contact_atoms_over_3.6_angstrom_from_the_semiconductors": 12, "structure_from_the_learned_potential": {"lattice_angstrom": [[2.518, 3.561, 0.0], [-5.035, 3.561, 0.0], [-0.347, -0.02, 39.02]], "species": ["Te", "Y", "Te", "H", "H", "H", "H", "H", "H", "C", "C", "C", "C", "C", "C", "C", "C", "C", "C", "C", "C", "C", "C", "C", "C", "C", "C", "C", "C", "C", "C", "C", "C", "C", "C", "C", "C", "C", "C", "C", "C", "C", "C", "C", "C", "C", "C", "C", "C", "C", "C", "C", "C", "C", "C", "C", "C", "C", "C", "C", "C", "C", "C", "C", "C", "C", "C", "C", "C", "C", "C", "C", "C", "C", "C", "C", "C", "C", "C", "C", "C", "C", "C", "C", "C", "C", "C", "C", "C", "C", "C", "C", "C", "C", "C", "C", "C", "C", "C", "H", "H", "H", "H", "H", "H", "Te", "Y", "Te", "Y", "Te", "Y", "Te", "Y", "Te"], "cartesian_positions_angstrom": [[-0.318, 0.479, -15.807], [-2.833, 2.267, -15.265], [-1.578, 4.049, -13.397], [-3.78, 4.757, -10.328], [-0.0, 3.245, -10.326], [-2.515, 6.794, -10.33], [-2.521, 3.248, -10.322], [-1.258, 1.209, -10.332], [-1.26, 4.754, -10.326], [0.0, 2.649, -9.412], [1.256, 1.792, -9.414], [-2.518, 2.65, -9.409], [-2.52, 6.205, -9.411], [-1.258, 1.796, -9.412], [-1.259, 5.353, -9.413], [-3.776, 4.444, -8.181], [-0.0, -0.001, -8.184], [0.001, 3.56, -8.182], [-1.257, 4.444, -8.179], [1.259, 4.445, -8.184], [-2.517, 3.562, -8.18], [1.258, 1.778, -6.925], [-2.518, 6.228, -6.922], [0.003, 2.67, -6.922], [-2.518, 2.671, -6.921], [-1.257, 5.34, -6.921], [-1.257, 1.78, -6.924], [-3.78, 4.451, -5.667], [-0.002, 3.562, -5.666], [-5.038, 3.56, -5.665], [-1.261, 4.453, -5.663], [1.258, 4.452, -5.663], [-2.519, 3.564, -5.664], [-2.518, 2.673, -4.408], [-1.259, 1.78, -4.406], [-2.517, 6.232, -4.406], [-0.001, 2.674, -4.404], [-1.258, 5.34, -4.403], [1.258, 1.779, -4.405], [-2.518, 3.561, -3.147], [-1.259, 4.451, -3.147], [-2.518, 7.121, -3.147], [-3.777, 4.451, -3.147], [0.0, 3.561, -3.147], [-1.259, 0.89, -3.147], [-1.259, 5.341, -1.888], [-2.518, 2.67, -1.888], [-3.777, 5.341, -1.888], [-2.518, 6.231, -1.888], [-1.259, 1.78, -1.888], [0.0, 2.67, -1.888], [-2.518, 3.561, -0.629], [-1.259, 4.451, -0.629], [-2.518, 7.121, -0.629], [-3.777, 4.451, -0.629], [0.0, 3.561, -0.629], [1.259, 4.451, -0.629], [-1.259, 5.341, 0.629], [-2.518, 2.67, 0.629], [-3.777, 5.341, 0.629], [-2.518, 6.231, 0.629], [-1.259, 1.78, 0.629], [0.0, 2.67, 0.629], [-2.518, 3.561, 1.888], [-1.259, 4.451, 1.888], [-2.518, 7.121, 1.888], [-3.777, 4.451, 1.888], [0.0, 3.561, 1.888], [1.259, 4.451, 1.888], [-1.259, 5.341, 3.147], [-2.518, 2.67, 3.147], [-3.777, 5.341, 3.147], [-2.518, 6.231, 3.147], [-1.259, 1.78, 3.147], [0.0, 2.67, 3.147], [0.002, 3.558, 4.403], [0.002, -0.002, 4.401], [1.261, 4.449, 4.401], [-3.775, 4.449, 4.4], [-2.516, 3.559, 4.402], [-1.257, 4.45, 4.404], [1.255, 1.776, 5.659], [-0.003, 2.669, 5.66], [-1.264, 1.779, 5.659], [-2.522, 6.23, 5.657], [-2.523, 2.671, 5.66], [-1.263, 5.339, 5.661], [-3.778, 4.444, 6.918], [-2.518, 3.562, 6.92], [1.259, 4.445, 6.918], [0.0, 3.562, 6.919], [-1.259, 4.445, 6.917], [-0.002, 0.0, 6.916], [-2.513, 2.649, 8.146], [0.003, 2.649, 8.146], [1.261, 1.797, 8.145], [-1.256, 5.356, 8.147], [-2.516, 6.21, 8.145], [-1.255, 1.795, 8.146], [-2.516, 3.244, 9.061], [-1.25, 4.764, 9.063], [0.007, 3.247, 9.06], [-3.77, 4.761, 9.059], [-2.509, 6.803, 9.062], [-1.256, 1.201, 9.062], [-1.91, 4.01, 12.189], [-3.166, 2.229, 14.059], [-0.65, 0.447, 14.596], [0.606, 2.227, 16.652], [-1.913, 4.008, 16.674], [-3.182, 2.233, 18.909], [-0.66, 0.454, 18.906], [0.603, 2.232, 21.156], [-1.917, 4.012, 21.147]]}, "structure_relaxed_in_r2scan": {"lattice_angstrom": [[2.518, 3.561, 0.0], [-5.035, 3.561, 0.0], [-0.339, -0.029, 38.922]], "species": ["Te", "Y", "Te", "H", "H", "H", "H", "H", "H", "C", "C", "C", "C", "C", "C", "C", "C", "C", "C", "C", "C", "C", "C", "C", "C", "C", "C", "C", "C", "C", "C", "C", "C", "C", "C", "C", "C", "C", "C", "C", "C", "C", "C", "C", "C", "C", "C", "C", "C", "C", "C", "C", "C", "C", "C", "C", "C", "C", "C", "C", "C", "C", "C", "C", "C", "C", "C", "C", "C", "C", "C", "C", "C", "C", "C", "C", "C", "C", "C", "C", "C", "C", "C", "C", "C", "C", "C", "C", "C", "C", "C", "C", "C", "C", "C", "C", "C", "C", "C", "H", "H", "H", "H", "H", "H", "Te", "Y", "Te", "Y", "Te", "Y", "Te", "Y", "Te"], "cartesian_positions_angstrom": [[-0.317, 0.48, -15.733], [-2.836, 2.258, -15.195], [-1.576, 4.037, -13.338], [-3.77, 4.768, -10.334], [-0.004, 3.242, -10.33], [-2.51, 6.803, -10.334], [-2.52, 3.245, -10.338], [-1.266, 1.211, -10.335], [-1.255, 4.768, -10.338], [0.0, 2.65, -9.414], [1.262, 1.8, -9.419], [-2.52, 2.656, -9.42], [-2.514, 6.213, -9.418], [-1.262, 1.802, -9.419], [-1.257, 5.357, -9.421], [-3.774, 4.449, -8.186], [0.002, 0.004, -8.186], [-0.001, 3.567, -8.185], [-1.258, 4.452, -8.186], [1.261, 4.448, -8.188], [-2.515, 3.565, -8.185], [1.259, 1.78, -6.923], [-2.517, 6.231, -6.923], [0.003, 2.672, -6.924], [-2.516, 2.671, -6.924], [-1.257, 5.341, -6.922], [-1.256, 1.782, -6.924], [-3.776, 4.45, -5.663], [-0.001, 3.563, -5.665], [-5.036, 3.562, -5.665], [-1.261, 4.45, -5.665], [1.259, 4.45, -5.666], [-2.518, 3.56, -5.664], [-2.519, 2.668, -4.405], [-1.26, 1.781, -4.407], [-2.519, 6.231, -4.407], [-0.001, 2.67, -4.406], [-1.261, 5.342, -4.406], [1.258, 1.782, -4.405], [-2.518, 3.561, -3.147], [-1.259, 4.451, -3.147], [-2.518, 7.121, -3.147], [-3.777, 4.451, -3.147], [0.0, 3.561, -3.147], [-1.259, 0.89, -3.147], [-1.259, 5.341, -1.888], [-2.518, 2.67, -1.888], [-3.777, 5.341, -1.888], [-2.518, 6.231, -1.888], [-1.259, 1.78, -1.888], [0.0, 2.67, -1.888], [-2.518, 3.561, -0.629], [-1.259, 4.451, -0.629], [-2.518, 7.121, -0.629], [-3.777, 4.451, -0.629], [0.0, 3.561, -0.629], [1.259, 4.451, -0.629], [-1.259, 5.341, 0.629], [-2.518, 2.67, 0.629], [-3.777, 5.341, 0.629], [-2.518, 6.231, 0.629], [-1.259, 1.78, 0.629], [0.0, 2.67, 0.629], [-2.518, 3.561, 1.888], [-1.259, 4.451, 1.888], [-2.518, 7.121, 1.888], [-3.777, 4.451, 1.888], [0.0, 3.561, 1.888], [1.259, 4.451, 1.888], [-1.259, 5.341, 3.147], [-2.518, 2.67, 3.147], [-3.777, 5.341, 3.147], [-2.518, 6.231, 3.147], [-1.259, 1.78, 3.147], [0.0, 2.67, 3.147], [0.001, 3.562, 4.407], [0.002, 0.0, 4.408], [1.261, 4.449, 4.407], [-3.774, 4.449, 4.407], [-2.516, 3.561, 4.407], [-1.257, 4.449, 4.406], [1.26, 1.781, 5.665], [0.001, 2.67, 5.666], [-1.257, 1.778, 5.668], [-2.516, 6.233, 5.668], [-2.515, 2.667, 5.664], [-1.258, 5.341, 5.664], [-3.772, 4.449, 6.928], [-2.516, 3.562, 6.925], [1.258, 4.445, 6.93], [-0.002, 3.562, 6.929], [-1.259, 4.448, 6.926], [0.003, 0.006, 6.931], [-2.517, 2.651, 8.158], [0.003, 2.653, 8.163], [1.259, 1.796, 8.163], [-1.259, 5.36, 8.157], [-2.519, 6.212, 8.16], [-1.257, 1.801, 8.159], [-2.517, 3.241, 9.075], [-1.259, 4.769, 9.073], [-0.002, 3.247, 9.077], [-3.775, 4.765, 9.078], [-2.519, 6.804, 9.075], [-1.261, 1.209, 9.075], [-1.914, 4.013, 12.134], [-3.173, 2.233, 13.993], [-0.655, 0.452, 14.548], [0.604, 2.232, 16.61], [-1.914, 4.012, 16.626], [-3.174, 2.232, 18.867], [-0.656, 0.452, 18.869], [0.603, 2.232, 21.129], [-1.915, 4.012, 21.107]]}}], "notes_on_the_results": {"notes": ["at hole barriers under 0.59 eV the Fermi level is inside r²SCAN's own valence band, whose holes may hold the barrier up", "the search could add or remove atoms at the chemical potentials given, as if from a reservoir, and the interface energy includes what that gained; had the two crystals been their only source, with pure elements left over, the same cells would give 0.11 J/m², or less if those elements reacted in turn"]}, "run_times": ["structure search with the learned potential PET-MAD (114 atoms): 674 s on 16 vCPUs (AMD EPYC).", "r²SCAN relaxation in our DFT code (114 atoms): 114 s on 16 vCPUs (Intel Xeon).", "r²SCAN single point in our DFT code (114 atoms): 210 s on 16 vCPUs (Intel Xeon)."]}